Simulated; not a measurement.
{"formula": "Sc5Ni2RhIn2", "space_group": "P4/mbm", "property": "electric field gradients and quadrupole couplings", "method": {"name": "r²SCAN", "program": "our DFT code", "known_error": "In our tests on 74 crystals, 83 quadrupole couplings of various elements lay typically 10% from the measured ones, and within 25% four times in five, though small ones can be far off."}, "notes": ["The gradients are for atoms at rest. Vzz is the tensor's principal value of largest size. A coupling is the size of eQVzz/h, for the isotope's tabulated quadrupole moment Q (Stone, IAEA, INDC(NDS)-0833, 2021). A site's number counts its element's sites in the structure's order.", "Spin–orbit coupling is left out, which can move the gradients at and beside In. In our tests it moved some heavy elements' by next to nothing, and Bi's in Bi₂Se₃ by over half.", "The gradient at Ni is less sure than the known error says. In our repeats of gradients over 0.3 × 10²¹ V/m² that passed our other checks, our DFT code's and VASP's sizes differed by over a quarter at 17 of 48 sites of Ni and 12 of 44 of Ir, against 4% of all others."], "caution": "Some of these results are doubtful; see the notes after them.", "values": {"sites": {"Sc1": {"Vzz_1e21_V_per_m2": 3.68, "asymmetry": 0.84, "isotope": "45Sc", "quadrupole_coupling_size_MHz": 19.6, "highest_NQR_line_MHz": 3.88}, "Sc2": {"Vzz_1e21_V_per_m2": 3.77, "asymmetry": 0.9, "isotope": "45Sc", "quadrupole_coupling_size_MHz": 20.1, "highest_NQR_line_MHz": 3.93}, "Ni": {"Vzz_1e21_V_per_m2": -3.72, "asymmetry": 0.56, "isotope": "61Ni", "quadrupole_coupling_size_MHz": 14.6, "highest_NQR_line_MHz": 7.65}, "Rh": {"Vzz_1e21_V_per_m2": -1.28, "asymmetry": 0.0}, "In": {"Vzz_1e21_V_per_m2": -5.12, "asymmetry": 0.51, "Vzz_axis": "at right angles to c (towards a neighbouring Ni)", "isotope": "115In", "quadrupole_coupling_size_MHz": 95.7, "highest_NQR_line_MHz": 15.6}}}, "structure": {"cell": {"a": 10.837, "c": 3.235}, "sites": [["Sc", "2c", 0, 0.5, 0.5], ["Sc", "8j", 0.0667, 0.1979, 0.5], ["Ni", "4g", 0.3681, 0.8681, 0], ["Rh", "2a", 0, 0, 0], ["In", "4g", 0.1748, 0.6748, 0]], "relaxed_in": "r²SCAN", "starting_structure": "a calculated one from the Alexandria database"}, "ground_state": {"method": "r²SCAN", "program": "our DFT code", "energy_above_hull_meV_per_atom": 73, "magnetic_order": "none"}, "notes_on_the_results": {"notes": ["By Löwdin's projections, In's p orbital along the axis of Vzz holds 0.97 electrons, and the two across it 0.86 each on average. These counts move charge from anions to cations, so they compare only between sites with like neighbours, and to about 0.03 electron. In our tests an imbalance of under 0.2 electron followed the gradient poorly.", "At Sc1, Sc2, Ni and Rh, a coarser mesh of k-points may change the gradient by up to a quarter, or by 0.04 × 10²¹ V/m² where it is small.", "Where the asymmetry is near 1, Vzz's sign and axis say little."]}, "run_times": {"this_property": ["Our DFT code, r²SCAN single point with electric field gradients, 2 runs (20 atoms): 27 s (256 k-points) and 35 s (500 k-points) on 16 vCPUs (Intel Xeon).", "Our DFT code, r²SCAN single point (20 atoms, 256 k-points, spin-polarised): 3.4 min on 16 vCPUs (Intel Xeon).", "Together these used 71 vCPU-minutes."]}}